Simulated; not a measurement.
{"title": "Diffusion of La through Ti₃SiC₂, by Si vacancies", "series": ["Guests in Ti₃SiC₂, on the Si site", "La in conducting carbides, on a non-metal's site"], "method": "Plane-wave PAW DFT in our DFT code, in a neutral periodic cell of the ideal crystal, of fixed size, at 0 K, with no zero-point energy or spin–orbit coupling. The learned potential PET-OMat-S 1.0 proposed starting structures, and gives none of the values. r²SCAN relaxed them with quicker settings: a 2×2×2 k-mesh, a smearing of 0.2 eV, coarser grids, larger cores for a host's late metals, and plane waves that fade out around 390 eV. r²SCAN's energies are single points at those structures, on a 6×6×4 mesh (interpolated from a coarser one) with that cutoff at 390 eV and a search for lower electronic and magnetic states, and are extrapolated from a smearing of 0.1 eV to none. PBEsol, RPBE and optB86b-vdW gave single points on the coarse mesh, with spin only where r²SCAN has moments and with those structures stretched to each one's own lattice, and take r²SCAN's correction for the mesh.", "search": "The potential found 5 forms and tried 28 paths between them. r²SCAN then made 7 relaxations, screened the saddles that could matter by single points, and made 5 climbing-image elastic bands, from bent starts. No saddle's vibrations were calculated. The search allows one vacancy, within 6.1 Å of the guest, and at most one host atom on a wrong site, so it leaves out clusters of vacancies. This is diffusion through the perfect lattice, while in a real film grain boundaries are often much faster.", "definitions": "The migration barrier is the highest saddle of the lowest path found on which the guest can travel without end, over the defect's lowest form. The pair has to travel as a whole, so the vacancy must also get round the guest, or leave it and come back. A binding energy is positive where the two attract. The activation energies are the highest saddle over the lone guest on its site, with and without the cost of making the vacancy, and hold at low temperature while few guests are paired. But where a vacancy costs less than the binding energy, most guests on these sites are paired in equilibrium, so the one with equilibrium vacancies counts from the pair, and equals the migration barrier. Clusters aren't allowed for. A guest that prefers another sort of site has to pay that difference too. A removed host atom joins its own pure element (hexagonal close-packed Ti; diamond-cubic Si; diamond), so energies for different sites aren't for one equilibrium. A relaxation volume is by how much the defect would swell the crystal at a fixed shape (which the bulk modulus also assumes), and directions are on the conventional cell's three axes.", "known_errors": "Against measurements, the main method's activation energies with equilibrium vacancies, taken at a pure element's chemical potential or midway between the two and not at these records' narrower limits, were 51% off on average (2.25 eV, and at worst 101% too high, for Mo in MoSi₂) for 10 cases in TiC, ZrC, NbC, NiAl, MoSi₂, TiSi₂, CoSi₂ and TiN, and 9 were too high. That misses our mark for the values. The other functionals erred alike. The cell's size and the search's limits explain a part. The rest, which wasn't tested, is probably that real samples are off stoichiometry, and diffuse by clusters of defects or along boundaries. So diffusion in a real film may be many decades faster. The barrier wasn't checked apart from the other terms. In tests, a final mesh 1.6 times as dense moved 9 barriers by 0.01 eV on average (0.4% of their size, and 0.03 eV at most), and 21 vacancies' formation energies by 0.03 eV on average (1.4% of their size, and 0.13 eV at most). Cells of twice the size moved 14 barriers by 0.09 eV on average (3.0% of their size, and 0.39 eV at most), and 12 vacancies' formation energies by 0.07 eV on average (2.3% of their size, and 0.29 eV at most). VASP in our DFT code's place moved 7 barriers by 0.01 eV on average (0.3% of their size, and 0.02 eV at most), and 4 vacancies' formation energies by 0.01 eV on average (0.3% of their size, and 0.02 eV at most). The search can miss a lower path or form. Of 53 routes that a test searched again, twice as hard and with other potentials, 4 ended with a saddle or a resting form over 0.1 eV lower, and 2 with one that much higher, by up to 23% of the barrier. Binding energies are less sure in proportion. The denser mesh moved 7 of them by 0.03 eV on average (9% of their size, and 0.06 eV at most), and the larger cells moved 10 by 0.04 eV (10%, and 0.14 eV at most).", "host": {"name": "Ti₃SiC₂", "structure": "layered MAX phase", "space_group": "P6_3/mmc (194)", "r²SCAN lattice constants, Å": [3.067, 3.067, 17.681], "r²SCAN bulk modulus, GPa": 193, "supercell": "192 sites, at least 12.27 Å from their images", "formation energy, eV per atom": {"r²SCAN": -0.97, "PBEsol": -0.93, "RPBE": -0.86, "optB86b-vdW": -0.93}, "r²SCAN mean Bader charges, e": {"Ti": 1.62, "Si": -1.04, "C": -1.92}}, "values": {"migration barrier, eV": {"r²SCAN": 0.55, "PBEsol": 0.69, "RPBE": 0.62, "optB86b-vdW": 0.71}, "vacancy's formation energy, eV": {"against pure Si": {"r²SCAN": 2.04, "PBEsol": 2.48, "RPBE": 1.96, "optB86b-vdW": 2.3}}, "activation energy with equilibrium vacancies, eV": {"against pure Si": {"r²SCAN": 2.65, "PBEsol": 3.2, "RPBE": 2.65, "optB86b-vdW": 3.06}}, "binding energy of the lowest pair, eV": {"r²SCAN": -0.05, "PBEsol": -0.03, "RPBE": -0.07, "optB86b-vdW": -0.05}, "activation energy at a fixed concentration of vacancies, eV": {"r²SCAN": 0.6, "PBEsol": 0.72, "RPBE": 0.69, "optB86b-vdW": 0.76}, "r²SCAN binding energy of a pair 5.31 Å apart, eV": -0.08, "the path's highest hop that moves the guest": {"in which": "the guest moves 1.89 Å", "its top over the lowest pair, eV": {"r²SCAN": 0.33, "PBEsol": 0.37, "RPBE": 0.37, "optB86b-vdW": 0.39}}, "directions": "That barrier is for travel within the (0 0 1) plane or any equivalent. No way in all three dimensions was established. A vacancy that goes further than 6.1 Å from the guest wasn't tried, and might open more directions at that barrier.", "agreement": "r²SCAN, PBEsol, RPBE and optB86b-vdW put the migration barrier from 0.55 to 0.71 eV, a spread of 29% of r²SCAN's value."}, "rates": {"about": "Each is log₁₀ of a rate in s⁻¹, as ν exp(−E/kT) with that functional's energy. ν is 3 THz, the frequency in a sine-shaped well of the limiting hop's r²SCAN height, length and mass. That leaves out the entropy and the number of equivalent hops, which can add two or more decades, and an error of 0.1 eV is 0.75 decades at 400 °C.", "one pair's passages over the highest saddle": {"100 °C": {"r²SCAN": 5.0, "PBEsol": 3.2, "RPBE": 4.1, "optB86b-vdW": 2.9}, "400 °C": {"r²SCAN": 8.3, "PBEsol": 7.3, "RPBE": 7.8, "optB86b-vdW": 7.1}, "800 °C": {"r²SCAN": 9.9, "PBEsol": 9.2, "RPBE": 9.6, "optB86b-vdW": 9.1}}}, "the lowest form, in r²SCAN": {"form": "The guest is on a site of Si, 0.62 Å from its centre. Empty site: Si (2.5 Å from the guest).", "guest's nearest atoms' distances, Å": {"Ti": [2.52, 2.52, 2.98, 2.98, 3.09, 3.09], "Si": [3.03, 3.07, 3.25]}, "guest's Bader charge, e": 0.17, "guest's Bader volume, Å³": 24.6, "guest's moment, μB": 0.0, "relaxation volume, Å³": 13.8, "atoms around the guest (x y z from it, Å)": "Ti -0.16 -1.18 2.22; Ti -0.16 -1.18 -2.22; Ti 1.44 1.50 2.14; Ti 1.44 1.50 -2.14; Si -1.97 -2.30 0.00; Si 3.01 0.61 0.00; Ti -1.66 1.50 2.13; Ti -1.66 1.50 -2.13; Si -3.15 0.80 0.00; Si 1.40 3.10 0.00; Si -1.56 3.09 0.00"}, "the highest saddle, in r²SCAN": {"on a hop in which": "an atom of Si moves 3.11 Å", "that atom's nearest atoms' distances, Å": {"Si": [2.43], "Ti": [2.53, 2.53, 2.67, 2.67, 3.13, 3.13]}, "guest's nearest atoms' distances, Å": {"Ti": [2.5, 2.5, 3.04, 3.04, 3.15, 3.15], "Si": [3.08, 3.09]}, "guest's Bader charge, e": 0.24, "guest's Bader volume, Å³": 23.9, "guest's moment, μB": 0.0, "relaxation volume, Å³": 16.7, "atoms around the guest (x y z from it, Å)": "Ti 0.18 -1.08 -2.25; Ti 0.18 -1.08 2.25; Ti -1.40 1.62 -2.16; Ti -1.40 1.62 2.16; Si -2.94 0.93 0.00; Si 2.13 -2.24 0.00; Ti 1.69 1.60 -2.13; Ti 1.69 1.60 2.13; Si 3.17 0.87 0.00; Si -2.44 -2.34 0.00; Si -1.33 3.17 0.00"}, "path": {"about": "Energies here are r²SCAN's with the quicker settings, over form A, which is the lowest with the final ones. These hops can be repeated without end, and each round advances the guest by 2.66 Å along [2 1 0] on average.", "forms": {"A": {"energy, eV": 0.0, "form": "The guest is on a site of Si, 0.62 Å from its centre. Empty site: Si (2.5 Å from the guest)."}, "B": {"energy, eV": 0.06, "form": "The guest is on a site of Si, 0.02 Å from its centre. Empty site: Si (5.3 Å from the guest)."}}, "hops": [{"from": "A", "to": "B", "in which": "an atom of Si moves 3.11 Å", "top, eV": 0.53}, {"from": "B", "to": "A", "in which": "an atom of Si moves 3.11 Å", "top, eV": 0.53}, {"from": "A", "to": "A", "in which": "the guest moves 1.89 Å", "top, eV": 0.33}, {"from": "A", "to": "A", "in which": "an atom of Si moves 3.7 Å", "top, eV": 0.11}]}, "run_times": ["r²SCAN relaxation of the perfect supercell, in our DFT code (192 atoms): 189 s on 16 vCPUs (AMD EPYC).", "r²SCAN single points at the full cutoff, on the fine mesh with a search for lower electronic states, and on the coarse mesh, in our DFT code, 2 runs (191 to 192 atoms): 1,131 to 1,144 s each on 32 vCPUs (AMD EPYC, Intel Xeon).", "single points in PBEsol, RPBE, optB86b-vdW, in our DFT code, 2 runs (191 to 192 atoms): 349 to 435 s each on 8 vCPUs (AMD EPYC, Intel Xeon).", "relaxations of a reference crystal or molecule in each functional, in our DFT code, 10 runs (2 to 12 atoms): 4 to 38 s each on 8 vCPUs (AMD EPYC).", "a search for forms and paths with the learned potential PET-OMat-S 1.0, which only proposes structures (191 atoms): 679 s on 8 vCPUs (Intel Xeon).", "a stretch of the search for the lowest path, which is many r²SCAN relaxations and elastic bands, in our DFT code (191 atoms): 305 s on one H100.", "r²SCAN single points at the full cutoff, on the fine mesh with a search for lower electronic states, and on the coarse mesh, in our DFT code, 5 runs (191 to 192 atoms): 53 to 101 s each on one H100.", "single points in PBEsol, RPBE, optB86b-vdW, in our DFT code, 2 runs (191 to 192 atoms): 14 to 35 s each on one H100.", "a search for single sites' forms with the learned potential PET-OMat-S 1.0, which only proposes structures, 2 runs (191 to 192 atoms): 71 to 1,335 s each on 4 vCPUs (AMD EPYC, Intel Xeon).", "r²SCAN relaxations of one site, in our DFT code, 2 runs (191 to 192 atoms): 210 to 220 s each on 8 vCPUs (AMD EPYC, AMD EPYC 9755)."]}